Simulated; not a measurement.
{"material": "amorphous Si₇₇B₂₃ oxide", "family": "silicate glasses and oxynitrides", "design": {"base": "Si", "second": "B", "second_percent": 23, "third": null, "third_percent": 0, "fourth": null, "fourth_percent": 0, "nitrogen": 0}, "nominal_atomic_percent": {"B": 7.97, "O": 65.34, "Si": 26.69}, "method": "One cell of this glass, which learned potentials quenched from the melt and DFT then relaxed. One cell's values scatter about the glass's. Springs kept the hot anions from pairing. So fast a quench leaves more disorder than a real glass has, and the composition may really crystallise or unmix. VASP then calculated the cells in r²SCAN+rVV10 at one k-point, without spin. A cell counts as relaxed if no force is over 0.15 eV/Å. A learned potential proposes how the ions follow a strain or a field, and directions in which it slides are pinned. That can leave one cell's modulus a fifth too high. The moduli are Voigt's averages, an upper bound. Neighbours are counted within 1.32 times the cation's usual distance to its three nearest anions, and their means are over the cations. The mean bond length averages each kind of bond's median. The formation energy is from the elements' crystals and molecules, whose runs had their own cutoff and k-meshes, with no correction. The electrons' responses are plain r²SCAN's. The spectrum is of independent electrons on a finer mesh, with the empty bands raised by HSE06's shift. Tauc's line is fitted where α is 30,000 to 200,000 per cm, and no gap is given where it ends well below the cells' lowest transitions. The index is at 633 nm, from ε∞ in a finite field, with that spectrum's dispersion.", "check_against_measurements": {"summary": "Against measurements on dense films and bulk glasses of oxides and oxynitrides, this method's mean error, and its root-mean-square error in a change, were: density 1% low and 5% (45 cases); Young's modulus 18% low and 21% (29 cases); index 1% high and 3% (34 cases); dielectric constant κ 3% low and 37% (76 cases); Tauc gap 13% low and 23% (31 cases, and 1 with no value). Over amorphous materials of all sorts, they were 1% high and 2% for 50 bond lengths, and 1% high and 13% for 53 coordination numbers. No formation energy or thermal conductivity was compared.", "properties": {"density": {"bar": "met", "least_change_taken_as_resolved": "12%"}, "Young's modulus": {"bar": "missed, with an error in a change of 21% (23% among films), against a bar of 11% and 64% for predicting no change", "least_change_taken_as_resolved": "26%"}, "refractive index": {"bar": "missed, with an error in a change of 4.1% among films, against a bar of 3.5% and 19% for predicting no change", "least_change_taken_as_resolved": "7%"}, "dielectric constant κ": {"bar": "missed, with an error in a change of 37% (45% among films), against a bar of 15% and 90% for predicting no change", "least_change_taken_as_resolved": "45%"}, "Tauc gap": {"bar": "missed, with an error in a change of 23%, against a bar of 9% and 39% for predicting no change", "least_change_taken_as_resolved": "26%"}, "mean bond length": {"bar": "missed, with an error in a change of 2.7% among films, against a bar of 2% and 22% for predicting no change", "least_change_taken_as_resolved": "4%"}, "mean coordination number": {"bar": "missed, with an error in a change of 13% (15% among films), against a bar of 10% and 69% for predicting no change", "least_change_taken_as_resolved": "17%"}}}, "caution": "Some of these results are doubtful; see the notes after them.", "atoms_in_the_cell": {"B": 8, "O": 66, "Si": 27}, "density_g_per_cm3": 2.184, "youngs_modulus_gpa": 52.048, "mean_coordination": 3.771, "mean_bond_length_angstrom": 1.576, "formation_energy_ev_per_atom": -2.876, "static_dielectric_constant": 3.674, "refractive_index": 1.468, "tauc_gap_ev": 8.342, "bulk_modulus_gpa": 31.574, "shear_modulus_gpa": 21.24, "electronic_dielectric_constant": 2.133, "hse06_gap_between_levels_at_gamma_ev": 7.409, "failures": [], "structure_from_the_learned_potential": {"cubic_cell_side_angstrom": 11.283, "positions_angstrom": {"B": [[6.714, 5.919, 0.49], [4.628, 4.904, 6.733], [6.788, 2.046, 9.366], [1.002, 3.069, 9.711], [4.992, 10.558, 0.115], [10.728, 7.046, 1.747], [3.778, 8.775, 5.806], [8.495, 0.583, 8.611]], "O": [[0.819, 1.945, 8.938], [5.373, 11.236, 7.016], [7.127, 7.214, 0.389], [10.369, 5.51, 9.643], [6.229, 2.136, 8.125], [1.614, 4.161, 9.148], [11.049, 9.958, 0.783], [7.945, 0.348, 7.378], [2.926, 11.263, 8.235], [8.393, 9.574, 0.075], [3.206, 8.834, 9.347], [3.483, 4.309, 7.193], [4.973, 8.349, 6.307], [7.041, 6.675, 6.371], [7.756, 1.105, 9.642], [9.798, 3.087, 8.631], [0.94, 0.986, 1.153], [0.486, 3.134, 10.966], [1.686, 7.904, 7.457], [4.769, 11.103, 1.353], [10.28, 8.099, 10.263], [4.69, 5.746, 5.644], [2.962, 7.894, 5.15], [1.93, 2.739, 4.426], [9.889, 6.627, 5.141], [1.16, 6.081, 5.643], [0.656, 3.408, 2.205], [6.184, 3.658, 3.603], [9.669, 11.096, 5.164], [4.599, 9.682, 3.453], [5.767, 4.691, 7.467], [6.612, 1.81, 5.528], [10.988, 4.293, 4.511], [6.034, 7.601, 4.11], [1.164, 0.256, 5.118], [8.52, 2.548, 3.844], [1.288, 7.061, 9.929], [6.447, 2.921, 10.323], [8.671, 0.149, 2.759], [7.147, 10.09, 4.474], [9.837, 2.114, 1.367], [9.666, 7.859, 1.462], [10.821, 1.677, 6.61], [11.225, 7.104, 3.008], [3.398, 1.321, 6.012], [2.348, 10.133, 1.777], [7.727, 4.185, 5.753], [7.11, 5.067, 1.513], [4.307, 11.065, 10.34], [11.277, 6.305, 0.738], [7.301, 2.301, 1.668], [5.877, 5.464, 10.79], [10.872, 1.779, 3.934], [9.408, 8.966, 3.83], [1.712, 10.636, 10.512], [8.235, 5.148, 8.193], [5.05, 3.554, 1.084], [6.882, 9.093, 2.174], [0.37, 8.539, 5.196], [4.005, 3.861, 9.858], [10.601, 4.962, 7.059], [5.814, 9.505, 11.143], [3.36, 6.237, 8.8], [9.854, 0.478, 8.766], [3.252, 0.651, 3.448], [3.303, 10.012, 6.024]], "Si": [[7.247, 3.057, 4.695], [8.703, 10.416, 4.043], [3.71, 10.703, 2.519], [9.868, 8.961, 0.288], [2.388, 7.526, 8.868], [11.102, 6.701, 10.439], [8.644, 1.748, 2.411], [6.14, 9.136, 3.582], [5.676, 7.06, 5.591], [0.496, 3.121, 3.775], [6.41, 3.632, 1.984], [3.773, 0.013, 6.87], [6.537, 1.053, 6.953], [1.194, 10.73, 0.756], [7.058, 8.805, 0.616], [10.673, 1.768, 8.211], [2.433, 1.226, 4.723], [10.921, 0.819, 5.241], [10.493, 7.87, 4.268], [0.126, 2.384, 1.069], [5.295, 3.942, 10.793], [9.767, 4.689, 8.397], [10.949, 5.468, 5.587], [3.023, 10.427, 9.602], [1.542, 7.628, 5.865], [7.23, 5.171, 6.947], [3.11, 4.626, 8.747]]}}, "structure_relaxed_by_dft": {"cubic_cell_side_angstrom": 11.306, "positions_angstrom": {"B": [[6.729, 5.934, 0.494], [4.63, 4.912, 6.752], [6.808, 2.05, 9.392], [1.004, 3.068, 9.735], [5.002, 10.585, 0.122], [10.756, 7.059, 1.749], [3.786, 8.802, 5.811], [8.516, 0.583, 8.636]], "O": [[0.827, 1.945, 8.951], [5.381, 11.275, 7.046], [7.135, 7.234, 0.397], [10.39, 5.523, 9.653], [6.266, 2.149, 8.139], [1.619, 4.163, 9.176], [11.078, 9.968, 0.795], [7.964, 0.352, 7.399], [2.93, 11.278, 8.251], [8.415, 9.593, 0.081], [3.206, 8.85, 9.37], [3.484, 4.31, 7.214], [4.981, 8.366, 6.316], [7.05, 6.676, 6.388], [7.774, 1.104, 9.67], [9.835, 3.094, 8.637], [0.936, 0.986, 1.157], [0.468, 3.125, 10.983], [1.701, 7.937, 7.462], [4.767, 11.139, 1.358], [10.3, 8.115, 10.293], [4.69, 5.769, 5.671], [2.962, 7.925, 5.153], [1.935, 2.741, 4.431], [9.912, 6.641, 5.142], [1.157, 6.107, 5.664], [0.66, 3.409, 2.209], [6.197, 3.658, 3.614], [9.686, 11.129, 5.165], [4.617, 9.699, 3.452], [5.775, 4.69, 7.479], [6.635, 1.805, 5.537], [11.024, 4.306, 4.52], [6.049, 7.621, 4.127], [1.164, 0.256, 5.12], [8.539, 2.554, 3.851], [1.28, 7.078, 9.928], [6.449, 2.917, 10.352], [8.679, 0.152, 2.764], [7.167, 10.106, 4.486], [9.858, 2.122, 1.381], [9.688, 7.873, 1.466], [10.848, 1.672, 6.624], [11.25, 7.125, 3.013], [3.396, 1.327, 6.031], [2.352, 10.159, 1.785], [7.741, 4.182, 5.77], [7.116, 5.083, 1.526], [4.308, 11.076, 10.365], [11.303, 6.324, 0.731], [7.314, 2.313, 1.673], [5.907, 5.466, 10.807], [10.894, 1.791, 3.946], [9.437, 8.995, 3.828], [1.716, 10.652, 10.54], [8.25, 5.138, 8.205], [5.06, 3.565, 1.088], [6.908, 9.109, 2.184], [0.368, 8.56, 5.203], [4.014, 3.884, 9.884], [10.612, 4.976, 7.065], [5.836, 9.539, 11.182], [3.354, 6.248, 8.805], [9.882, 0.484, 8.79], [3.264, 0.646, 3.466], [3.325, 10.047, 6.026]], "Si": [[7.263, 3.058, 4.704], [8.722, 10.439, 4.048], [3.719, 10.725, 2.528], [9.889, 8.979, 0.296], [2.39, 7.545, 8.877], [11.124, 6.714, 10.452], [8.658, 1.755, 2.415], [6.158, 9.154, 3.588], [5.688, 7.075, 5.606], [0.502, 3.13, 3.783], [6.42, 3.645, 1.992], [3.781, 0.018, 6.888], [6.557, 1.059, 6.968], [1.197, 10.752, 0.762], [7.078, 8.824, 0.621], [10.703, 1.767, 8.226], [2.439, 1.227, 4.734], [10.945, 0.822, 5.249], [10.514, 7.891, 4.273], [0.125, 2.387, 1.072], [5.308, 3.95, 10.817], [9.788, 4.697, 8.409], [10.973, 5.483, 5.596], [3.025, 10.446, 9.622], [1.545, 7.655, 5.872], [7.239, 5.17, 6.962], [3.111, 4.634, 8.769]]}}, "notes_on_the_results": {"known_limit": "Over the 6 cells of amorphous Si₇₇B₂₃ oxide, 3 of the 48 B atoms have only two neighbours. The learned potential's fast quench often leaves such atoms, so boron's coordination here, and the properties that depend on it, needn't be a real glass's."}, "run_times": ["melt and quench on the learned potential PET-MAD-S 1.6 (with VASP's single points, to correct its pressure), 5 runs (101 atoms): 4,156 to 7,493 s each on 4 vCPUs (AMD EPYC, Intel Xeon).", "r²SCAN+rVV10 relaxation in VASP, 6 runs (98 to 101 atoms): 208 to 460 s each on 16 vCPUs (AMD EPYC, Intel Xeon).", "r²SCAN response to a field in VASP, 4 runs (101 atoms): 721 to 2,018 s each on 16 vCPUs (AMD EPYC, Intel Xeon).", "r²SCAN response to a field in VASP (again, by damped steps, as the Born charges had missed their sum rule), 3 runs (101 atoms): 1,716 to 2,259 s each on 16 vCPUs (AMD EPYC).", "r²SCAN+rVV10 force constants in VASP, 4 runs (101 atoms): 496 to 609 s each on 16 vCPUs (AMD EPYC).", "r²SCAN+rVV10 elastic constants in VASP, 6 runs (98 to 101 atoms): 674 to 1,132 s each on 16 vCPUs (AMD EPYC, Intel Xeon).", "HSE06 levels in VASP, 4 runs (101 atoms): 117 to 190 s each on 16 vCPUs (AMD EPYC, Intel Xeon).", "r²SCAN optical spectrum in VASP, 4 runs (101 atoms): 394 to 609 s each on 16 vCPUs (AMD EPYC).", "melt and quench on the learned potential PET-MAD-S 1.6 (98 atoms): 6,412 s on 4 vCPUs (AMD EPYC)."]}